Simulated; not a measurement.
{"formula": "CsTlGeSe2S", "space_group": "P-1", "property": "electric field gradients and quadrupole couplings", "method": {"name": "r²SCAN+rVV10", "program": "dft", "known_error": "In our tests on 74 crystals, 83 quadrupole couplings of various elements lay typically 10% from the measured ones, and within 25% four times in five, though small ones can be far off."}, "notes": ["The gradients are for atoms at rest. Vzz is the tensor's principal value of largest size. A coupling is the size of eQVzz/h, for the isotope's tabulated quadrupole moment Q (Stone, IAEA, INDC(NDS)-0833, 2021). A site's number counts its element's sites in the structure's order.", "Spin–orbit coupling is left out, which can move the gradients at and beside Tl. In our tests it moved some heavy elements' by next to nothing, and Bi's in Bi₂Se₃ by over half.", "We haven't compared a gradient at Tl with measurement, so the known error doesn't cover it.", "The remaining notes are on the crystal's structure and ground state.", "The gap in r²SCAN+rVV10 is typically 20 to 30% too narrow, by our tests."], "structure": {"cell": {"a": 7.012, "b": 7.659, "c": 8.783, "alpha": 75.54, "beta": 66.57, "gamma": 63.35}, "sites": [["Cs", "2i", 0.2201, 0.4065, 0.1594], ["Tl", "2i", 0.4005, 0.8202, 0.3791], ["Ge", "2i", 0.116, 0.9558, 0.8127], ["Se", "2i", 0.1167, 0.1881, 0.5881], ["Se", "2i", 0.3102, 0.6377, 0.7349], ["S", "2i", 0.2383, 0.9981, 0.0015]], "relaxed_in": "r²SCAN+rVV10", "starting_structure": "a calculated one from the Open Quantum Materials Database"}, "values": {"sites": {"Cs": {"Vzz_1e21_V_per_m2": 5.19, "asymmetry": 0.01, "isotope": "133Cs", "quadrupole_coupling_size_MHz": 0.431, "highest_NQR_line_MHz": 0.092}, "Tl": {"Vzz_1e21_V_per_m2": -12.6, "asymmetry": 0.69}, "Ge": {"Vzz_1e21_V_per_m2": 6.32, "asymmetry": 0.77, "isotope": "73Ge", "quadrupole_coupling_size_MHz": 30.0, "highest_NQR_line_MHz": 4.75}, "Se1": {"Vzz_1e21_V_per_m2": 34.0, "asymmetry": 0.09}, "Se2": {"Vzz_1e21_V_per_m2": 36.6, "asymmetry": 0.26}, "S": {"Vzz_1e21_V_per_m2": -14.2, "asymmetry": 0.65, "Vzz_axis": "at 89° to its shortest bond (to Ge)", "isotope": "33S", "quadrupole_coupling_size_MHz": 23.9, "highest_NQR_line_MHz": 12.7}}}, "ground_state": {"method": "r²SCAN+rVV10", "program": "dft", "energy_above_hull_meV_per_atom": 0, "magnetic_order": "none"}, "notes_on_the_results": {"notes": ["By Löwdin's projections, S's p orbital along the axis of Vzz holds 1.77 electrons, and the two across it 1.38 each on average. These counts move charge from anions to cations, so they compare only between sites with like neighbours, and to about 0.03 electron. In our tests such counts followed large changes of a gradient, but not always those of about 10%."]}, "run_times": {"this_property": ["r²SCAN+rVV10 single point with electric field gradients (12 atoms, 120 k-points): 25 s on 16 vCPUs (Intel Xeon).", "r²SCAN+rVV10 single point (12 atoms, 120 k-points): 27 s on 16 vCPUs (Intel Xeon).", "Together these used 14 vCPU-minutes."]}}